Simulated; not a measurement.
{"formula": "Ba4Au", "space_group": "Cm", "property": "Mössbauer parameters", "of": {"nucleus": "197Au"}, "method": {"name": "r²SCAN", "program": "dft", "known_error": "Those of linear gold(I) were 11 to 38% too small, and those of square-planar gold(III) up to 1.9 mm/s off, most of all where the measured one is near zero. These runs use the DFT code's usual PAW data, as the ground state did."}, "notes": ["The hyperfine field rests on the calculated magnetic order, leaves out its orbital and dipolar parts, which can be as large, and isn't given as a value. It has hardly been tested at this nucleus, and may be several times off.", "Spin–orbit coupling is left out, which can move the gradients at and beside Au. In our tests it moved some heavy elements' by next to nothing, and Bi's in Bi₂Se₃ by over half.", "The gradients are those of the magnetic state, whose order, uneven filling of the orbitals or slight distortion can give a site a gradient or an asymmetry that the structure's symmetry forbids.", "The line was fitted to shifts from −1.47 to +2.45 mm/s, so one outside that range may be further off.", "The remaining notes are on the crystal's structure and ground state.", "The crystal's structure is within 0.1 Å of space group C2/m."], "caution": "The crystal's structure or ground state is in some doubt; see the notes after the results.", "structure": {"cell": {"a": 15.465, "b": 4.174, "c": 10.097, "beta": 129.02}, "sites": [["Ba", "2a", 0, 0, 0], ["Ba", "2a", 0.085, 0, 0.6354], ["Ba", "2a", 0.2628, 0, 0.4849], ["Ba", "2a", 0.8218, 0, 0.1477], ["Au", "2a", 0.5426, 0, 0.3187]], "relaxed_in": "r²SCAN", "starting_structure": "a guess, made by putting other elements into a known structure and scaling its cell"}, "values": {"sites": {"Au": {"isomer_shift_mm_per_s": null, "quadrupole_splitting_mm_per_s": -1.13, "Vzz_1e21_V_per_m2": -10.4, "asymmetry": 0.37, "Vzz_axis": "at 74° to its shortest bond (to Ba)", "contact_hyperfine_field_T": null}}}, "ground_state": {"method": "r²SCAN", "program": "dft", "energy_above_hull_meV_per_atom": null, "magnetic_order": "ferromagnetic", "kind_of_order_is_decided_in_this_method": false}, "notes_on_the_results": {"notes": ["The parameters are for atoms at rest. Velocities are for the γ ray of 77.3 keV. The splitting has the sign of eQVzz, for the ground level's tabulated quadrupole moment Q of +547 mb (Stone, IAEA, INDC(NDS)-0833, 2021).", "At Au the isomer shift comes out as +7.00 mm/s.", "At Au the calculation gives a contact hyperfine field of +8.7 T, counted as positive along the crystal's net spin moment.", "The isomer shift is against a source in Pt, from the density at the nucleus by a straight line that is fitted to the measured shifts of 12 sites. It misses those by nearly a fifth of their range, so the shift isn't given as a value.", "The remaining notes are on the crystal's structure and ground state.", "The crystal's relaxation began in space group I4/m with 5 atoms in the primitive cell, and didn't keep that symmetry.", "The magnetic order is undecided, since a rougher run with opposed spins, which are slight within the atomic spheres, ended near or below parallel spins and wasn't followed up. DFT often gives a metal weak moments that the real one lacks, so this one's may not be real.", "We don't give the energy above the hull, which is in doubt."]}, "run_times": {"this_property": ["r²SCAN single point with electric field gradients (5 atoms, 1,728 k-points, spin-polarised): 11 min on 16 vCPUs (Intel Xeon).", "r²SCAN single point with electric field gradients on a coarser k-mesh as a check (5 atoms, 800 k-points, spin-polarised): 6.6 min on 16 vCPUs (Intel Xeon).", "Together these used 4.7 vCPU-hours."]}}